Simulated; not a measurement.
{"formula": "SrZnIn3", "space_group": "I4mm", "property": "orbital make-up of the electronic states", "method": {"name": "r²SCAN, with Löwdin's projections of the states", "program": "our DFT code", "known_error": "In our tests on 61 crystals, our DFT code and VASP agreed within 0.05 eV on a centre and 1 point on a share nine times in ten, but another choice of orbitals often changes a share by 10 to 60% of itself, and typically moves a centre by 0.1 eV, or by 0.3 for an early metal's d and 0.7 for a metal's p."}, "notes": ["Our DFT code projects the states on free atoms' orbitals, made orthogonal by Löwdin's method, and our own script averages over energy, so counts and shares are approximate.", "A shell's centre is the mean energy of the middle 80% of its filled states, over all its element's atoms, and its marks are the means around their 10% and 90% points. Its count includes its share of the bonds, so a formally empty shell has one too.", "In our tests against measurement (in arXiv:1505.05245 and arXiv:2007.11150), r²SCAN put the d states of Zn and Cd 1.6 to 3.2 eV too high.", "Energies are from the Fermi level, and states are counted down to −17 eV. A shell may have gaps between its marks, so its centre is a mean and needn't be a level. Weight in a distant band can pull a mark far out, and the centre too.", "Densities of states are of both spins, and are converged to about 5%, except beside narrow peaks and in dips. Those at the Fermi level are averaged over about 0.1 eV, so beside a steep edge they take in its tail.", "The rest of the states lies in shells that aren't named, such as most elements' outer s, or in no orbital, as between the atoms. Most metals' empty p shells aren't projected on, so their neighbours' counts and shares take in part of that weight.", "The empty d shell of Sr is projected on for the shares, and not for the counts.", "The d shell of Sr is wide enough to take in part of the neighbours' states, so its weight at the Fermi level can be too high.", "These states are calculated without spin–orbit coupling, which would split In 5p."], "caution": "The crystal's structure or ground state is in some doubt; see the notes after the results.", "structure": {"cell": {"a": 4.626, "c": 12.11}, "sites": [["Sr", "2a", 0, 0, 0], ["Zn", "2a", 0, 0, 0.3922], ["In", "2a", 0, 0, 0.6086], ["In", "4b", 0, 0.5, 0.2638]], "relaxed_in": "r²SCAN", "starting_structure": "a calculated one from the Materials Project"}, "values": {"filled_shells": {"Zn 3d": {"electrons_per_atom": 10.0, "centre_eV": -7.65, "lower_mark_eV": -7.8, "upper_mark_eV": -7.5}, "In 5s": {"electrons_per_atom": 1.3, "centre_eV": -5.59, "lower_mark_eV": -8.7, "upper_mark_eV": -1.8}, "In 5p": {"electrons_per_atom": 2.5, "centre_eV": -2.85, "lower_mark_eV": -7.1, "upper_mark_eV": -0.6}}, "states_at_the_fermi_level_per_eV_per_atom": 0.24, "mean_states_per_eV_per_atom_in_ranges_from_the_fermi_level": {"−1.5 to 0 eV": 0.4, "−0.3 to 0 eV": 0.27, "0 to 0.3 eV": 0.23, "0 to 1.5 eV": 0.34}, "shares_at_the_fermi_level_percent": {"In 5p": 59, "Sr 4d": 20, "In 5s": 11, "Zn 3d": 1, "the rest": 9}, "states_at_the_fermi_level_per_eV_per_atom_of_its_element": {"Sr 4d": 0.24, "Zn 3d": 0.006, "In 5s": 0.044, "In 5p": 0.23}}, "ground_state": {"method": "r²SCAN", "program": "our DFT code", "energy_above_hull_meV_per_atom": 0, "magnetic_order": "none"}, "notes_on_the_results": {"notes": ["Within 1.5 eV of the Fermi level the density of states, per eV and atom and averaged over about 0.1 eV, is highest (0.67) at +1.30 eV. Within 1.5 eV of the Fermi level it is lowest (0.22) at +0.10 eV.", "The remaining notes are on the crystal's structure and ground state.", "Learned potentials relaxed some other structures of this formula and put them higher, and DFT didn't calculate them, so one may still be lower."]}, "run_times": {"this_property": ["Our DFT code, r²SCAN single point with density of states, 2 runs (5 atoms, 8×8×8 k-mesh, 15×15×15 k-mesh for the density of states): 50 to 57 s each on 4 vCPUs (AMD EPYC).", "Of these, the runs added for the analysis of the shells (methods run: r²SCAN) used 3.8 vCPU-minutes.", "Of these, the runs added for the analysis of the Fermi level (methods run: r²SCAN) used 3.3 vCPU-minutes.", "A calculation may also rest on runs that weren't added for it."]}}